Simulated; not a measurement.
{"material": "amorphous As₃₆Ga₂₈Se₃₆", "nominal_atomic_percent": {"As": 36.0, "Ga": 28.0, "Se": 36.0}, "how_its_cells_were_made": "A learned potential (a NEP) cooled 6 melts of about 100 atoms (starting temperature 1200 K) at 0.7 K/ps, under 0.3 GPa, and another, PET-MAD, annealed them. VASP, in r²SCAN+rVV10 without spin, then relaxed each glass's atoms and volume at 0 K. The melts were cooled under a load, which was chosen to bring six trial glasses near their measured densities. So fast a quench leaves more disorder than a real glass has, and the composition may really crystallise or unmix.", "cell": "Number 1 of 6. One cell's values scatter about the glass's.", "atoms_in_the_cell": {"As": 36, "Ga": 28, "Se": 36}, "structure": {"method": "A learned potential's quench, last relaxed in r²SCAN+rVV10 by our DFT code.", "cubic_cell_side_angstrom": 13.568, "positions_angstrom": {"As": [[8.28, 10.75, 9.0], [2.62, 6.92, 0.76], [2.87, 10.86, 2.84], [5.45, 4.77, 6.02], [5.37, 12.62, 11.0], [4.01, 7.16, 12.22], [8.55, 3.93, 12.84], [5.18, 5.08, 11.55], [6.95, 1.96, 10.48], [4.76, 1.62, 12.53], [7.56, 13.47, 11.74], [7.93, 4.93, 8.9], [7.44, 1.55, 4.03], [5.27, 10.55, 2.21], [1.71, 13.22, 1.95], [1.33, 8.86, 2.62], [4.79, 11.32, 7.99], [9.05, 3.23, 10.47], [9.99, 3.11, 1.12], [7.33, 0.78, 8.33], [3.36, 3.64, 12.37], [2.76, 11.78, 9.34], [5.21, 10.96, 13.31], [5.0, 0.15, 8.78], [6.02, 10.44, 9.94], [2.02, 7.31, 10.77], [0.78, 7.75, 12.87], [7.59, 0.7, 1.67], [2.85, 10.24, 13.07], [2.78, 3.1, 10.01], [5.88, 3.63, 8.2], [3.77, 0.75, 1.09], [8.88, 12.99, 9.69], [2.02, 9.87, 10.75], [9.37, 12.38, 1.65], [4.15, 5.05, 9.3]], "Ga": [[11.47, 12.46, 5.89], [0.58, 4.05, 9.36], [10.95, 5.2, 1.84], [1.33, 4.95, 1.64], [9.45, 9.58, 10.82], [12.08, 2.41, 0.11], [8.74, 9.82, 5.38], [0.82, 11.56, 7.86], [2.99, 4.01, 5.84], [6.95, 4.01, 4.13], [12.53, 8.96, 5.65], [1.43, 12.26, 13.27], [13.06, 10.32, 11.05], [7.61, 7.71, 3.01], [5.77, 7.26, 6.12], [11.44, 13.05, 0.33], [5.52, 12.98, 2.24], [12.76, 5.98, 12.32], [2.68, 8.99, 6.07], [13.16, 0.51, 10.49], [8.64, 13.34, 5.32], [6.63, 2.64, 0.28], [13.08, 4.98, 5.38], [6.94, 9.19, 12.9], [9.42, 6.13, 5.98], [4.12, 2.46, 2.74], [8.65, 6.41, 12.88], [0.32, 1.64, 6.55]], "Se": [[12.89, 0.87, 1.78], [12.79, 2.09, 8.67], [10.85, 6.96, 0.17], [0.27, 3.93, 13.22], [9.03, 10.42, 13.05], [10.45, 13.23, 3.7], [12.96, 9.98, 3.57], [3.32, 11.11, 5.14], [6.87, 7.18, 0.77], [10.77, 10.3, 6.69], [7.78, 7.66, 11.02], [5.16, 0.93, 4.43], [11.71, 6.75, 6.39], [7.11, 11.55, 5.48], [9.41, 9.19, 3.2], [0.62, 9.18, 7.42], [11.19, 0.97, 11.91], [10.18, 0.53, 6.96], [12.81, 11.07, 13.38], [1.32, 5.34, 7.02], [5.43, 7.7, 3.86], [2.09, 3.45, 3.49], [5.66, 4.17, 2.01], [12.49, 12.03, 9.4], [2.02, 7.43, 4.38], [12.2, 5.18, 10.17], [9.19, 4.03, 7.06], [11.6, 8.57, 10.45], [8.04, 7.9, 6.87], [4.23, 8.13, 7.67], [1.57, 0.56, 11.75], [0.27, 12.83, 5.83], [12.36, 2.78, 5.1], [2.71, 1.8, 6.64], [8.84, 5.57, 3.65], [12.97, 5.9, 2.99]]}}, "density": {"method": "The volume that VASP's r²SCAN+rVV10 gave after the learned potential's quench.", "known_error": "It was about 4% under the measured density in 32 chalcogenide glasses and films.", "g_per_cm3": 4.98}, "thermal_conductivity": {"method": "Calculated by the harmonic theory of Allen and Feldman, in r²SCAN+rVV10 without spin, by our plane-wave PAW DFT code. That relaxed the cell's atoms again at its volume, to 0.003 eV/Å, and found its force constants by perturbation theory, at 420 eV and Γ. They were interpolated to 4×4×4 wavevectors, with the long-ranged forces of the Born charges. A mode's diffusivity sums its couplings to the others by the heat flux, and we gave that sum's delta function a Gaussian's standard deviation of 0.51 meV, which is four spacings of the lower half of the modes. The modes have Bose–Einstein statistics, and the structure is frozen at every temperature. Anharmonicity, the long free paths of sound waves, any electrons' heat and a film's interfaces are left out.", "known_error": "It usually reads low, and it failed its check on changes. For about 35 chalcogenide glasses and films at room temperature, it gave a median of about 0.75 of the measured value, and 0.6 to 1.15 for eight in ten. Most bulk selenides read about 0.7, as did Ge₂Sb₂Te₅, the best-measured film, while one laboratory's films and two Te-rich glasses mostly read high. It followed the changes among bulk Ge–Ga–Se glasses, but among like tellurides it did worse than assuming none. Other temperatures are unchecked, and many such glasses soften or crystallise below 600 K.", "at_300_k_w_per_m_k": 0.231, "along_x_y_and_z_at_300_k_w_per_m_k": [0.258, 0.236, 0.2], "by_temperature_w_per_m_k": {"100 K": 0.199, "150 K": 0.217, "200 K": 0.225, "250 K": 0.229, "300 K": 0.231, "400 K": 0.234, "500 K": 0.235, "600 K": 0.236}}, "dielectric_response": {"method": "Perturbation theory in r²SCAN+rVV10 by our DFT code, on one shifted k-point, with the ions' part from the harmonic modes at Γ. One soft mode can dominate that part in a cell.", "known_error": "These weren't checked against measurements, and defect levels in a quenched cell's gap can inflate them. In 99 chalcogenide cells the electronic constant was a median 6% above that of a method in VASP, and the static one 9%. In this cell, the program warned that the k-points may be too few for this response.", "electronic_dielectric_constant": 10.6, "static_dielectric_constant": 15.7, "mean_born_charges_e": {"As": -0.01, "Ga": 2.58, "Se": -2.0}}, "run_times": ["r²SCAN+rVV10 relaxation, perturbation theory with a field and Allen–Feldman sums in our DFT code (100 atoms): 3,236 s on 16 vCPUs (AMD EPYC)."]}